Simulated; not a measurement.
{"property": "capture of carriers at a defect's level", "host": "wurtzite AlN", "formula": "AlN", "space_group": "P6_3mc", "defect": "an interstitial N next to an interstitial N", "symbol": "N_i–N_i", "level": "(0/-1)", "series": ["Capture at the levels of N_i–N_i in wurtzite AlN", "Capture at the (0/-1) level of N_i in wurtzite AlN, alone and with a neighbouring defect"], "method": "Every value is calculated by DFT, and not measured, in our plane-wave PAW DFT code. Each is under its method's name: the screened hybrid HSE06; DD-r²SCAN, which is r²SCAN with a share of 1/ε∞ = 0.236 of unscreened exact exchange; the middle-range hybrid HISS; or plain r²SCAN, whose gap is too narrow. The cell has 160 sites, on r²SCAN's lattice, with one mean-value k-point and smooth cutoffs centred on 480 eV (HSE06 and HISS) and 510 eV (DD-r²SCAN and r²SCAN). Each charge's start came from a search of many sites, shapes and spins in r²SCAN and HSE06, on an earlier build. HSE06 relaxed those starts. To find two states that a downhill path joins, one charge's structure is then given the other charge and relaxed. Each method relaxed both states at those spins, and followed each along the line through the minima, with closed shells kept unpolarised. Lower electronic states were searched for at both minima's structures, and not at the other points. The points take a looser SCF tolerance than the default, which moved a test's energy by under 0.2 meV. Where the carrier leaves its orbital on the defect, the difference of the two curves is extended as a straight line. Levels have Kumagai and Oba's correction (Phys. Rev. B 89, 195205), and count from that method's own band edges. The ions beyond the cell are added, as a second vibration that a point charge displaces, to the relaxation energies, Huang–Rhys factors, light, barriers and cross-sections. Cross-sections follow Alkauskas, Yan and Van de Walle (Phys. Rev. B 90, 075202), on each method's anharmonic curves. All take HSE06's electron–phonon coupling with the bands within 26 meV of the edge, uncorrected for the cell's charge, and a point charge's Sommerfeld factor at HSE06's harmonic mean mass. That analysis is by our own code. There is no spin–orbit coupling, dispersion term, vibrational entropy or narrowing of the gap by vibrations.", "lab_check": {"result": "This kind missed most of the marks that were set before it was compared with measurements. Only its levels passed. The figures are HSE06's, mostly for Si, Ge and GaN, and no gate oxide or silicon nitride was checked.", "levels": "Passed in HSE06 and DD-r²SCAN, and missed in the other two. 55 of 57 were found, and missed by 0.13 eV on average (10% of the gap), and by up to 0.67. DD-r²SCAN's missed by 0.13, HISS's by 0.18 and r²SCAN's by 0.28. Differences within a host missed by 0.14 eV, which is 90% of their mean size, though those over 0.2 eV had the right sign in 93% of pairs. The only three in oxides (Ga₂O₃ and ZnO) were all about 0.4 eV too shallow (34 to 71% of their depth). HSE06's gaps of GaN and AlN are 8% too narrow, and the other hybrids' 5 to 16% too wide. Oxides' gaps may be further off.", "relaxation_energies": "Missed. 20 were too large by 0.17 eV on average (53% of the measured mean), as an offset and not a factor, and the other hybrids' were larger still. In GaN about 0.07 eV of that comes from how the measured ones are defined. Changes within a host were good to 28%, and those over 0.1 eV had the right sign in 96% of pairs. Ten phonon energies were 37% too low, largely as they leave out the ions beyond the cell.", "light": "Missed. All 16 energies were too low, by 0.45 eV on average (17%; DD-r²SCAN's missed by 12% and HISS's by 11%) and by up to 1.3 in ZnO, though changes over 0.2 eV within a host all had the right sign. Ten widths in GaN were within 11% on average, but their order was unreliable.", "cross_sections": "Missed badly. 30 of 44 got a value. The 16 that release under three times their relaxation energy were off by a median factor of 10, and by up to 10⁵. The other 14 were off by a median factor of about 6,000, and by up to 10¹⁰ or more, nearly all too low, as were all 7 at attractive centres.", "barriers": "Missed. The cross-sections' own had a value for only 11, which missed by 0.02 eV on average, or as much as their size. Of the 16 classical barriers on the curves, 8 were under 0.1 eV, and the rest were 0.12 to 2.3 eV. So a high barrier or a small cross-section here doesn't show that the real capture is slow."}, "known_error": "A random sample, of 69 levels of 25 defects, was repeated in HSE06 in a cell about twice as large, at one k-point. In gaps over 2 eV the levels moved by 0.3% of the gap on average, the relaxation energies by 1.5% of their mean and the barriers by 5% of theirs. In narrower gaps those were 1.3%, 7% and 27%, the last mostly in a few cases. Cross-sections typically moved under twofold, but at worst by over 10⁵ (in Ge). By the later, fuller set of those repeats, about one in nine distances between the minima, and one in seven Huang–Rhys factors, moved by 10% or more. Searching 26 crossings in all coordinates changed their barriers by about 20% of their mean, and lowered 5 by over 0.1 eV. In a small cell, VASP's HSE06 repeated 172 sums of the two relaxation energies to 0.3% of their mean in the wider gaps, and to 0.5% in the narrower. In one more it ended in another electronic state, and was 55% higher. A barrier that rests on an extended curve is rough. Searching 61 defects again, with three times the random moves, found a lower state at 7 of their 183 stable charges (4%).", "definitions": "Q is the mass-weighted distance along the straight line from the higher charge's minimum (x = 0) to the lower's (x = 1). A charge's relaxation energy is its energy at the other's structure above its own minimum. Its phonon energy is from the cell's curvature along Q about that minimum, and its Huang–Rhys factor counts the phonons in its relaxation. A barrier on the curves is the least classical energy at which the two states meet, with the carrier at its band's edge. Tunnelling or a crossing off the line can make a real activation energy far lower, and a repulsive centre's field adds to it. Marcus's is (released − λ)²/4λ, for the mean relaxation energy λ, where the two are within twofold. A capture is inverted if it releases more than the final charge's relaxation energy. Light's energies are vertical ones, between the level and that band's edge. They're given where they lie in the gap and both charges keep the carrier on the defect, and don't show that it glows. A width is at half height, for a Gaussian. It takes one vibration along the line for all those in the cell, and so is narrower than they would give wherever soft and stiff ones both take part. A cross-section is for direct capture by many phonons alone, into one final structure, and is the coefficient over √(3kT/m), with the density-of-states mass. It leaves out capture through excited or hydrogen-like states, other vibrations, Auger capture and light, so a real one can be far larger. The carrier is taken to be in its band, though many oxides trap holes by themselves. A host's atom between the sites, with an empty site beside it, has sometimes just swung aside by about 1 Å, with its bonds whole. A small v is a vacancy.", "band_gap_eV": {"HSE06": 5.59, "DD-r²SCAN": 6.65, "HISS": 6.62, "r²SCAN": 4.91}, "level_above_valence_band_eV": {"HSE06": 3.4, "DD-r²SCAN": 3.8, "HISS": 3.78, "r²SCAN": 2.85}, "distance_between_the_minima_u½Å": {"HSE06": 1.85, "DD-r²SCAN": 1.86, "HISS": 1.83, "r²SCAN": 1.86}, "longest_move_of_an_atom_Å": {"HSE06": 0.24, "DD-r²SCAN": 0.25, "HISS": 0.24, "r²SCAN": 0.25}, "part_of_each_relaxation_energy_from_ions_beyond_the_cell_eV": 0.2, "states": [{"charge": 0, "net_spin_μB": 0, "structure_in_HSE06": "One N lies between the sites, with 1 N at 1.24 Å and 2 Al at 1.89 to 1.91 Å. One N lies 0.85 Å from a 4-fold site of N, with 2 N at 1.24 to 1.38 Å and 3 Al at 1.82 to 2.30 Å. Those two atoms are 1.24 Å apart. Of the host's other atoms, these have drawn apart: N–Al from 1.89 to 2.98 Å.", "relaxation_energy_eV": {"HSE06": 1.27, "DD-r²SCAN": 1.34, "HISS": 1.4, "r²SCAN": 1.18}, "phonon_energy_meV": {"HSE06": 53, "DD-r²SCAN": 54, "HISS": 56, "r²SCAN": 51}, "Huang_Rhys_factor": {"HSE06": 22.0, "DD-r²SCAN": 23.0, "HISS": 23.0, "r²SCAN": 21.0}}, {"charge": -1, "net_spin_μB": 1, "structure_in_HSE06": "One N lies between the sites, with 1 N at 1.32 Å and 3 Al at 1.91 to 2.04 Å. One N lies 0.91 Å from a 4-fold site of N, with 2 N at 1.32 to 1.42 Å and 2 Al at 1.80 to 2.05 Å. Those two atoms are 1.32 Å apart. Of the host's other atoms, these have drawn apart: N–Al from 1.89 to 2.94 Å.", "relaxation_energy_eV": {"HSE06": 1.31, "DD-r²SCAN": 1.38, "HISS": 1.41, "r²SCAN": 1.27}, "phonon_energy_meV": {"HSE06": 54, "DD-r²SCAN": 56, "HISS": 57, "r²SCAN": 53}, "Huang_Rhys_factor": {"HSE06": 22.0, "DD-r²SCAN": 23.0, "HISS": 23.0, "r²SCAN": 22.0}}], "electron_capture": {"reaction": "N_i–N_i(0) + e⁻ → N_i–N_i(-1)", "centre": "neutral", "energy_released_eV": {"HSE06": 2.19, "DD-r²SCAN": 2.85, "HISS": 2.84, "r²SCAN": 2.05}, "Marcus's_barrier_eV": {"HSE06": 0.16, "DD-r²SCAN": 0.41, "HISS": 0.37, "r²SCAN": 0.14}, "emitted_light_eV": {"HSE06": 0.88, "DD-r²SCAN": 1.47, "HISS": 1.44, "r²SCAN": 0.78}, "its_width_at_0_K_eV": {"HSE06": 0.65, "DD-r²SCAN": 0.67, "HISS": 0.68}, "absorbed_light_that_frees_the_carrier_eV": {"HSE06": 3.46, "DD-r²SCAN": 4.19, "HISS": 4.24, "r²SCAN": 3.24}, "direct_multiphonon_cross_section_at_300_K_cm²": {"HSE06": 1.1e-16, "DD-r²SCAN": 5.8e-19, "HISS": 9.5e-19, "r²SCAN": 2.3e-16}, "its_range_among_the_hybrids_in_decades": 2.3, "in_HSE06": {"coupling_eV_per_u½Å": 0.032, "coupling_taken_at": "N_i–N_i(-1)", "Sommerfeld_factor_at_300_K": 1.0, "coefficient_at_300_K_cm³_per_s": 2.3e-09, "cross_section_cm²": {"150 K": 9.9e-17, "450 K": 1.5e-16}, "its_activation_energy_near_300_K_eV": 0.02}}, "hole_capture": {"reaction": "N_i–N_i(-1) + h⁺ → N_i–N_i(0)", "centre": "attractive", "energy_released_eV": {"HSE06": 3.4, "DD-r²SCAN": 3.8, "HISS": 3.78, "r²SCAN": 2.85}, "Marcus's_barrier_eV": {"HSE06": 0.87, "DD-r²SCAN": 1.09, "HISS": 1.0, "r²SCAN": 0.54}, "emitted_light_eV": {"HSE06": 2.13, "DD-r²SCAN": 2.46, "HISS": 2.37, "r²SCAN": 1.67}, "its_width_at_0_K_eV": {"HSE06": 0.63, "DD-r²SCAN": 0.65, "HISS": 0.68, "r²SCAN": 0.59}, "absorbed_light_that_frees_the_carrier_eV": {"HSE06": 4.71, "DD-r²SCAN": 5.18, "HISS": 5.18, "r²SCAN": 4.12}, "doubts_on_the_cross_section": "An attractive centre often captures much faster through its hydrogen-like states.", "direct_multiphonon_cross_section_at_300_K_cm²": {"HSE06": 4.4e-23, "DD-r²SCAN": "under 1e-24", "HISS": 7e-24, "r²SCAN": 1.1e-20}, "in_HSE06": {"coupling_eV_per_u½Å": 0.0085, "coupling_taken_at": "N_i–N_i(0)", "Sommerfeld_factor_at_300_K": 16.0, "coefficient_at_300_K_cm³_per_s": 4.1e-16, "cross_section_cm²": {"150 K": 2.5e-23, "450 K": 1.8e-22}, "its_activation_energy_near_300_K_eV": 0.06}}, "agreement_between_methods": {"the_level_lies": {"in the gap's upper half": "HSE06, DD-r²SCAN, HISS and r²SCAN"}, "the_lower_barrier_on_the_curves_is": {"the electron's": "HSE06, DD-r²SCAN, HISS and r²SCAN"}, "the_electron's_capture_is": {"inverted": "HSE06, DD-r²SCAN, HISS and r²SCAN"}, "the_hole's_capture_is": {"inverted": "HSE06, DD-r²SCAN, HISS and r²SCAN"}, "range_of_λ_among_the_hybrids_as_percent_of_its_mean": 9}, "atoms_in_HSE06": {"orbital_that_takes_the_carrier": "By Löwdin's projections at x = 0.5 and one k-point, which can make like atoms differ, it has 39% on N1 (mostly p), 24% on N2 (mostly p), 11% on N4 (mostly p) and 6% on N3 (mostly p), and 1% on the half of the atoms that is furthest from the defect.", "bonds_and_near_distances_that_change_most_Å_from_0_to_-1": ["Al5–N1 2.312 → 2.039", "Al4–N2 2.293 → 2.045", "Al2–N3 2.098 → 1.994", "N1–N2 1.237 → 1.322", "Al6–N6 1.878 → 1.818", "N7–Al5 1.922 → 1.977"], "columns": "atom | place at x = 0, in Å from the defect's middle | move to x = 1, in Å | moments at x = 0 and 1, in μB | Bader charges likewise", "nearest_atoms": ["N1 | -0.34 0.11 -0.50 | -0.22 -0.09 0.05 | 0.00 0.41 | -0.84 -1.17", "N2 | 0.34 -0.11 0.50 | -0.18 -0.07 0.14 | 0.00 0.20 | -0.55 -0.80", "N3 | 0.82 -1.40 0.48 | 0.01 -0.02 -0.03 | 0.00 0.04 | -1.48 -1.57", "Al2 | 0.72 -1.02 -1.58 | -0.02 0.06 0.09 | 0.00 0.02 | 2.49 2.50", "Al3 | -0.79 1.82 -1.23 | 0.02 -0.06 0.01 | 0.00 0.02 | 2.50 2.49", "N4 | 0.85 0.94 -2.03 | 0.01 0.01 0.01 | 0.00 0.09 | -2.27 -2.38", "Al4 | -0.88 -1.93 1.20 | 0.01 0.06 -0.01 | 0.00 0.03 | 2.48 2.50", "Al5 | -2.27 -0.85 -1.34 | 0.06 0.02 0.06 | 0.00 0.03 | 2.49 2.50", "N5 | -0.89 2.10 0.72 | 0.02 0.01 0.00 | 0.00 0.00 | -2.45 -2.45", "N6 | -2.34 -0.88 0.60 | -0.10 -0.05 0.06 | 0.00 0.05 | -2.43 -2.43", "N7 | -3.88 -1.74 -1.90 | 0.01 0.01 0.01 | 0.00 0.00 | -2.48 -2.48", "Al6 | -3.91 -1.75 1.16 | -0.05 -0.03 0.03 | 0.00 0.01 | 2.48 2.48"]}, "curves_in_HSE06": {"columns": "x | Q in u½Å | the cell's energy in eV above its own minimum, of N_i–N_i(0) | of N_i–N_i(-1). Brackets mark a point that the curve leaves out, as one charge's electrons are changing their state there or before it, and a dash one that wasn't obtained.", "points": ["-1.43 | -2.65 | 2.611 | –", "-1.07 | -1.97 | 1.411 | (4.199)", "-0.71 | -1.31 | 0.610 | 3.084", "-0.35 | -0.65 | 0.148 | 1.986", "0.00 | 0.00 | 0.000 | 1.107", "0.25 | 0.46 | 0.070 | 0.633", "0.50 | 0.92 | 0.276 | 0.286", "0.75 | 1.39 | 0.611 | 0.073", "1.00 | 1.85 | 1.070 | 0.000", "1.35 | 2.49 | 1.907 | 0.150", "1.69 | 3.13 | 2.960 | 0.616", "2.03 | 3.75 | 4.225 | 1.421", "2.36 | 4.37 | 5.770 | 2.631"]}, "host_crystal": {"primitive_cell_Å": ["3.1071 0.0000 0.0000", "-1.5536 2.6908 0.0000", "0.0000 0.0000 4.9789"], "supercell_matrix": [[-4, 0, 0], [1, -2, 2], [2, 5, 0]], "nearest_image_Å": 12.4, "means_over_directions_in_r²SCAN": {"optical_permittivity": 4.24, "static_permittivity": 8.23, "mean_longitudinal_optical_phonon_meV": 113}, "masses_of_one_band_and_valley_in_HSE06": {"electron": {"density_of_states": 0.3, "harmonic_mean": 0.3}, "hole": {"density_of_states": 1.6, "harmonic_mean": 0.64}}}, "run_times": ["HSE06 relaxation and search for lower electronic states in our DFT code, 3 runs (162 atoms): 16 to 18 s each on one H100.", "HSE06 in our DFT code: both charges' relaxations, the points of both curves, and the searches for lower electronic states (162 atoms): 120 s on one H100.", "HSE06 relaxation of the perfect supercell, and band edges in the primitive cell, in our DFT code (160 atoms): 16 s on one H200.", "HSE06 electron–phonon couplings with the band edges in our DFT code (162 atoms): 86 s on one H100.", "DD-r²SCAN in our DFT code: both charges' relaxations, the points of both curves, and the searches for lower electronic states (162 atoms): 145 s on one H100.", "DD-r²SCAN relaxation of the perfect supercell, and band edges in the primitive cell, in our DFT code (160 atoms): 17 s on one H200.", "HISS in our DFT code: both charges' relaxations, the points of both curves, and the searches for lower electronic states (162 atoms): 156 s on one H100.", "HISS relaxation of the perfect supercell, and band edges in the primitive cell, in our DFT code (160 atoms): 34 s on one H200.", "r²SCAN in our DFT code: both charges' relaxations, the points of both curves, and the searches for lower electronic states (162 atoms): 537 s on 32 vCPUs (AMD EPYC 9755).", "r²SCAN relaxation of the perfect supercell, and band edges in the primitive cell, in our DFT code (160 atoms): 12 s on one H200."]}